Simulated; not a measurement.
{"material": "amorphous Mg₀.₆Nb₀.₄O₁.₆ on GaN", "family": "amorphous insulators on GaN and silicon carbide", "design": {"channel": "GaN", "host": "Mg", "guest": "Nb", "share": 0.4, "nitrogen": 0}, "what": "one cell of amorphous Mg₀.₆Nb₀.₄O₁.₆", "formula": "Mg27Nb18O72", "method": "Quenched from the melt with the learned potential PET-MAD, which also gave the vibrations, and relaxed with its cell in r²SCAN (our DFT code). The gap with vibrations is from one snapshot, so its difference from the gap at rest is noisy. A gap is at Γ. It passes over one filled level for every 20 anions, and up to as many empty ones that are spread over fewer than ten atoms. The optical permittivity is from r²SCAN in VASP.", "check_against_measurements": {"summary": "Barriers for holes were compared with 18 photoemission values from three groups, mostly of simple oxides on GaN. A change of insulator within one group's values was 0.63 eV off, against 1.03 eV for predicting no change, but among the metal oxides alone it was hardly better than predicting no change. Barriers for electrons failed the same check (1.6 eV off, no better than no change), and oxynitrides, the interface's own dipole and the other properties are unchecked.", "properties": {"barrier for holes": {"bar": "missed, with an error in a change of 0.63 eV, where 0.5 was allowed and predicting no change gives 1.03", "least_change_taken_as_resolved": "0.65 eV"}}, "failed": {"barrier for electrons": "an error in a change of 1.63 eV, against a bar of 0.50 and 1.60 for predicting no change"}}, "known_limit": "Against 12 measured cases on GaN and SiC, ten of this method's conduction edges were within about 0.8 eV, as often high as low. MgO's was about 3 eV too low, and that of an oxide of Al and Ti 1.5 eV too high. So a change in the barrier for electrons between insulators was no better than predicting none.", "caveats": ["By our own rule, a cell is partly crystallised if its cations' strongest Bragg peak is over half a perfect crystal's. Glassy ones have 0.15 to 0.4 of it, and some lie between.", "The hybrid's gaps of these glasses can miss those of real films by about 2 eV either way. Silica's is 9.9 eV against a measured 8.9 (Afanas'ev and Stesmans, 2000), and MgO's barriers on GaN are 2.3 eV for holes and 0.1 for electrons, against a measured 1.2 and 2.8 (Supardan and colleagues, 2019)."], "quench_ps": 14.4, "partly_crystallised": false, "density_g_cm3": 3.763, "optical_permittivity_zz": 3.426, "gap_ev": {"r2scan": 3.672, "hse06": 4.773, "dielectric_dependent_pbe0": 5.937, "dielectric_dependent_pbe0_with_vibrations": 5.913}, "cations": {"Mg": {"anions_around": 4.963, "median_bond_angstrom": 2.047}, "Nb": {"anions_around": 5.5, "median_bond_angstrom": 1.948}}, "largest_force_left_ev_angstrom": 0.036, "structure_from_learned_potential": {"lattice_angstrom": [[11.554, 0.0, 0.0], [0.0, 11.554, 0.0], [0.0, 0.0, 11.554]], "sites_fractional": [["O", 0.6056, 0.0031, 0.2112], ["O", 0.6942, 0.5637, 0.5956], ["O", 0.139, 0.2097, 0.0091], ["O", 0.5561, 0.7504, 0.2411], ["O", 0.874, 0.3951, 0.6947], ["O", 0.5952, 0.377, 0.4611], ["O", 0.0229, 0.4108, 0.8687], ["Nb", 0.2317, 0.6089, 0.8044], ["O", 0.9174, 0.6436, 0.6185], ["O", 0.5085, 0.4732, 0.2579], ["O", 0.5951, 0.3125, 0.0892], ["O", 0.3602, 0.0018, 0.2612], ["O", 0.9568, 0.1906, 0.2804], ["O", 0.5344, 0.7509, 0.6062], ["Mg", 0.3203, 0.7242, 0.5156], ["O", 0.0568, 0.9605, 0.3856], ["Nb", 0.5863, 0.2729, 0.8954], ["Mg", 0.5144, 0.9743, 0.8943], ["O", 0.0869, 0.6636, 0.7723], ["Nb", 0.0242, 0.6343, 0.4881], ["O", 0.9805, 0.0285, 0.1098], ["Nb", 0.1961, 0.3721, 0.5607], ["Nb", 0.2058, 0.4005, 0.2378], ["Mg", 0.7653, 0.3676, 0.0837], ["Nb", 0.4751, 0.8933, 0.2014], ["O", 0.2785, 0.2291, 0.832], ["Mg", 0.8203, 0.4662, 0.3623], ["O", 0.8503, 0.5284, 0.0905], ["O", 0.3127, 0.6785, 0.6758], ["Mg", 0.6007, 0.147, 0.6165], ["Mg", 0.4664, 0.4296, 0.0756], ["Mg", 0.3989, 0.375, 0.7458], ["O", 0.2598, 0.1285, 0.4126], ["O", 0.8197, 0.9608, 0.3212], ["Nb", 0.9024, 0.2425, 0.6235], ["Nb", 0.2684, 0.1048, 0.9476], ["Mg", 0.5447, 0.147, 0.1202], ["O", 0.9688, 0.5523, 0.3613], ["O", 0.3287, 0.3545, 0.1498], ["O", 0.1707, 0.9726, 0.9694], ["Nb", 0.9308, 0.9348, 0.4895], ["O", 0.9539, 0.1839, 0.7584], ["Mg", 0.5707, 0.5516, 0.4809], ["O", 0.0723, 0.4512, 0.1659], ["O", 0.4861, 0.2114, 0.2789], ["Mg", 0.9875, 0.5159, 0.7355], ["O", 0.0819, 0.2615, 0.5444], ["O", 0.584, 0.1204, 0.9554], ["O", 0.7424, 0.2269, 0.6371], ["Nb", 0.4889, 0.6375, 0.7276], ["Mg", 0.9472, 0.7732, 0.7543], ["Mg", 0.1753, 0.3478, 0.8844], ["Mg", 0.085, 0.1478, 0.3944], ["O", 0.4261, 0.6234, 0.4198], ["O", 0.2724, 0.5684, 0.2162], ["O", 0.7003, 0.7119, 0.0375], ["O", 0.0896, 0.5073, 0.5775], ["Nb", 0.5807, 0.339, 0.3065], ["O", 0.2156, 0.5075, 0.9497], ["O", 0.3943, 0.6359, 0.8689], ["Mg", 0.7155, 0.6918, 0.2208], ["Mg", 0.3696, 0.1473, 0.7087], ["O", 0.3711, 0.1263, 0.0684], ["O", 0.7263, 0.8895, 0.5146], ["O", 0.5161, 0.9232, 0.3958], ["O", 0.4474, 0.0777, 0.5714], ["Mg", 0.3199, 0.1711, 0.2301], ["Mg", 0.9827, 0.6094, 0.2037], ["O", 0.9525, 0.8228, 0.9336], ["O", 0.9089, 0.1047, 0.5037], ["O", 0.5497, 0.823, 0.822], ["O", 0.8743, 0.6136, 0.8593], ["O", 0.1034, 0.8356, 0.1772], ["Nb", 0.098, 0.8277, 0.0144], ["O", 0.8722, 0.7467, 0.1804], ["Mg", 0.2938, 0.6215, 0.0432], ["O", 0.0326, 0.6584, 0.0498], ["Nb", 0.8551, 0.6775, 0.0087], ["O", 0.7307, 0.3408, 0.8997], ["O", 0.9795, 0.8965, 0.6313], ["Nb", 0.0107, 0.1809, 0.1253], ["O", 0.8512, 0.3463, 0.4741], ["O", 0.1595, 0.2367, 0.2408], ["O", 0.2186, 0.7422, 0.9508], ["Nb", 0.4189, 0.6361, 0.2581], ["O", 0.4701, 0.5015, 0.6509], ["Mg", 0.7559, 0.6052, 0.7431], ["O", 0.4669, 0.3836, 0.9104], ["O", 0.3668, 0.031, 0.8366], ["Mg", 0.7748, 0.6931, 0.5061], ["O", 0.631, 0.0139, 0.7194], ["Mg", 0.187, 0.8465, 0.3298], ["O", 0.898, 0.2636, 0.0453], ["O", 0.1603, 0.7071, 0.4411], ["O", 0.921, 0.7706, 0.4374], ["O", 0.4772, 0.8787, 0.0437], ["O", 0.7421, 0.3397, 0.2645], ["O", 0.2892, 0.8879, 0.4769], ["Mg", 0.7285, 0.3963, 0.5877], ["Mg", 0.8242, 0.2119, 0.377], ["Nb", 0.6388, 0.8604, 0.6879], ["Mg", 0.5428, 0.7065, 0.9663], ["O", 0.2355, 0.4532, 0.7324], ["Mg", 0.9435, 0.8997, 0.2215], ["O", 0.6706, 0.1333, 0.4271], ["O", 0.715, 0.6029, 0.3675], ["Nb", 0.3706, 0.0178, 0.4417], ["O", 0.3404, 0.7822, 0.2482], ["O", 0.3217, 0.2889, 0.6115], ["O", 0.6102, 0.6049, 0.8277], ["Nb", 0.6705, 0.9836, 0.3789], ["Mg", 0.8962, 0.3045, 0.8666], ["O", 0.2332, 0.4088, 0.4047], ["O", 0.7729, 0.7853, 0.7269], ["Mg", 0.0451, 0.4988, 0.0037], ["O", 0.4571, 0.6054, 0.0879], ["O", 0.5219, 0.2413, 0.744]]}, "structure_after_r2scan": {"lattice_angstrom": [[11.895, -0.116, 0.118], [-0.116, 11.374, 0.143], [0.118, 0.143, 11.356]], "sites_fractional": [["O", 0.615, 0.9923, 0.2098], ["O", 0.6913, 0.564, 0.5895], ["O", 0.1431, 0.2133, 0.0039], ["O", 0.5523, 0.7378, 0.2539], ["O", 0.8768, 0.3967, 0.6895], ["O", 0.5977, 0.3646, 0.4716], ["O", 0.0176, 0.4188, 0.8715], ["Nb", 0.2167, 0.6108, 0.8086], ["O", 0.9179, 0.6457, 0.6023], ["O", 0.518, 0.4691, 0.2641], ["O", 0.5966, 0.3075, 0.0907], ["O", 0.3692, 0.0003, 0.2579], ["O", 0.9679, 0.1962, 0.2839], ["O", 0.5165, 0.75, 0.6052], ["Mg", 0.3286, 0.729, 0.5182], ["O", 0.0789, 0.9787, 0.3968], ["Nb", 0.5853, 0.2726, 0.8919], ["Mg", 0.5027, 0.97, 0.8986], ["O", 0.0799, 0.6659, 0.7677], ["Nb", 0.0362, 0.631, 0.4859], ["O", 0.9857, 0.0439, 0.0978], ["Nb", 0.1945, 0.369, 0.5664], ["Nb", 0.2037, 0.3954, 0.234], ["Mg", 0.761, 0.3589, 0.0789], ["Nb", 0.4772, 0.8852, 0.2122], ["O", 0.2825, 0.2375, 0.8319], ["Mg", 0.8565, 0.4576, 0.3298], ["O", 0.8455, 0.5166, 0.0799], ["O", 0.3047, 0.6828, 0.6823], ["Mg", 0.6016, 0.1626, 0.6034], ["Mg", 0.4717, 0.4235, 0.0816], ["Mg", 0.3893, 0.3745, 0.7578], ["O", 0.2752, 0.1381, 0.4114], ["O", 0.8277, 0.9795, 0.3263], ["Nb", 0.9012, 0.2397, 0.6232], ["Nb", 0.2705, 0.1097, 0.9512], ["Mg", 0.5473, 0.14, 0.1215], ["O", 0.999, 0.5575, 0.3471], ["O", 0.335, 0.3518, 0.1591], ["O", 0.1756, 0.9724, 0.9835], ["Nb", 0.9462, 0.9376, 0.4779], ["O", 0.9478, 0.1836, 0.763], ["Mg", 0.5459, 0.5288, 0.5165], ["O", 0.0692, 0.4051, 0.1569], ["O", 0.4945, 0.2041, 0.2854], ["Mg", 0.9782, 0.5212, 0.7356], ["O", 0.086, 0.2528, 0.5545], ["O", 0.5821, 0.1151, 0.9517], ["O", 0.7453, 0.2313, 0.6342], ["Nb", 0.4726, 0.6494, 0.7424], ["Mg", 0.9365, 0.7722, 0.7518], ["Mg", 0.1657, 0.3499, 0.884], ["Mg", 0.1026, 0.1571, 0.3926], ["O", 0.4191, 0.6039, 0.4292], ["O", 0.2673, 0.5641, 0.2174], ["O", 0.6964, 0.6911, 0.0371], ["O", 0.0888, 0.5036, 0.5796], ["Nb", 0.5905, 0.3326, 0.3118], ["O", 0.2042, 0.5081, 0.9571], ["O", 0.3778, 0.6428, 0.8815], ["Mg", 0.7071, 0.6869, 0.2157], ["Mg", 0.3723, 0.1508, 0.7067], ["O", 0.3752, 0.1311, 0.0661], ["O", 0.7154, 0.8592, 0.4974], ["O", 0.5172, 0.9244, 0.398], ["O", 0.4514, 0.0864, 0.5705], ["Mg", 0.3295, 0.1772, 0.2308], ["Mg", 0.9762, 0.6956, 0.24], ["O", 0.959, 0.8247, 0.929], ["O", 0.9058, 0.1008, 0.5086], ["O", 0.5428, 0.8256, 0.8169], ["O", 0.8664, 0.6227, 0.8502], ["O", 0.0826, 0.8363, 0.191], ["Nb", 0.0901, 0.8304, 0.0184], ["O", 0.8492, 0.774, 0.1626], ["Mg", 0.2959, 0.6193, 0.0419], ["O", 0.0143, 0.6587, 0.0703], ["Nb", 0.8515, 0.6697, 0.0108], ["O", 0.7281, 0.3399, 0.8944], ["O", 0.9782, 0.8885, 0.6232], ["Nb", 0.0165, 0.1983, 0.1242], ["O", 0.8652, 0.3453, 0.4628], ["O", 0.1696, 0.2236, 0.2381], ["O", 0.2013, 0.7384, 0.9567], ["Nb", 0.4148, 0.6232, 0.2651], ["O", 0.4604, 0.5076, 0.6666], ["Mg", 0.7378, 0.6047, 0.747], ["O", 0.4698, 0.3812, 0.9149], ["O", 0.3633, 0.0323, 0.838], ["Mg", 0.7831, 0.6825, 0.4888], ["O", 0.64, 0.0122, 0.685], ["Mg", 0.1897, 0.8552, 0.3344], ["O", 0.8984, 0.2689, 0.0444], ["O", 0.1687, 0.7141, 0.448], ["O", 0.9397, 0.7769, 0.4072], ["O", 0.482, 0.8706, 0.0507], ["O", 0.7452, 0.3277, 0.2628], ["O", 0.295, 0.8957, 0.4822], ["Mg", 0.7466, 0.4041, 0.5704], ["Mg", 0.8308, 0.2013, 0.3757], ["Nb", 0.6358, 0.8566, 0.6733], ["Mg", 0.5449, 0.7071, 0.9747], ["O", 0.2292, 0.4539, 0.7363], ["Mg", 0.9191, 0.9251, 0.1978], ["O", 0.6725, 0.1274, 0.4294], ["O", 0.7604, 0.5939, 0.3443], ["Nb", 0.3793, 0.0253, 0.4415], ["O", 0.3434, 0.7759, 0.2592], ["O", 0.3232, 0.2958, 0.6103], ["O", 0.5947, 0.6065, 0.833], ["Nb", 0.6732, 0.9775, 0.3776], ["Mg", 0.8926, 0.3088, 0.8657], ["O", 0.221, 0.4018, 0.4035], ["O", 0.7635, 0.7848, 0.7229], ["Mg", 0.0316, 0.4969, 0.0193], ["O", 0.454, 0.6001, 0.0936], ["O", 0.5215, 0.2442, 0.7411]]}, "run_times": ["r²SCAN and HSE06 on the channel's crystal in our DFT code (4 atoms): 11 s on 16 vCPUs (Intel Xeon).", "melt, quench and vibrations of the glass with PET-MAD, 6 runs (117 atoms): 2,154 to 2,867 s each on 4 vCPUs (AMD EPYC).", "r²SCAN relaxation of the glass in our DFT code, 6 runs (117 atoms): 114 to 798 s each on 16 vCPUs (AMD EPYC, Intel Xeon).", "levels of the glass in our DFT code, once with HSE06 and twice with dielectric-dependent PBE0, 6 runs (117 atoms): 265 to 1,353 s each on 16 vCPUs (AMD EPYC, Intel Xeon).", "melt and quench of the insulator on the channel with PET-MAD, 10 runs (294 atoms): 858 to 2,534 s each on 16 vCPUs (AMD EPYC, Intel Xeon).", "r²SCAN relaxation of the stack in our DFT code, 10 runs (384 atoms): 367 to 1,174 s each on 16 vCPUs (AMD EPYC, Intel Xeon)."]}